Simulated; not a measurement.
{"formula": "AgHfF5", "space_group": "Immm", "property": "orbital make-up of the electronic states", "method": {"name": "r²SCAN, with Löwdin's projections of the states", "program": "our DFT code", "known_error": "In our tests on 61 crystals, our DFT code and VASP agreed within 0.05 eV on a centre and 1 point on a share nine times in ten, but another choice of orbitals often changes a share by 10 to 60% of itself, and typically moves a centre by 0.1 eV, or by 0.3 for an early metal's d and 0.7 for a metal's p."}, "notes": ["Our DFT code projects the states on free atoms' orbitals, made orthogonal by Löwdin's method, and our own script averages over energy, so counts and shares are approximate.", "A shell's centre is the mean energy of the middle 80% of its filled states, over all its element's atoms, and its marks are the means around their 10% and 90% points. Its count includes its share of the bonds, so a formally empty shell has one too.", "What a shell has below the lowest energy that is counted, as in the 2s bands of N, O and F, is left out, so its count can be short.", "Energies are from the valence-band top, and states are counted down to −12 eV. A shell may have gaps between its marks, so its centre is a mean and needn't be a level. Weight in a distant band can pull a mark far out, and the centre too.", "The shares of the highest filled and the lowest empty state are means over any states that are degenerate with them. Those within 0.3 eV can differ, since a flatter band nearby can outweigh that state.", "These states are calculated without spin–orbit coupling, which would split Hf 5d.", "The remaining notes are on the crystal's structure and ground state.", "r²SCAN puts Cu's and Ag's filled d levels too high, so such a compound's gap is typically 1 to 2 eV too narrow, and can close."], "caution": "Some of these results are doubtful; see the notes after them.", "values": {"filled_shells": {"Ag 4d": {"electrons_per_atom": 10.0, "centre_eV": -0.79, "lower_mark_eV": -1.9, "upper_mark_eV": -0.2}, "Hf 5d": {"electrons_per_atom": 1.4, "centre_eV": -5.51, "lower_mark_eV": -7.0, "upper_mark_eV": -4.0}, "F 2p": {"electrons_per_atom": 5.6, "centre_eV": -4.57, "lower_mark_eV": -6.3, "upper_mark_eV": -3.4}}, "shares_within_0.3_eV_of_the_valence_band_top_percent": {"Ag 4d": 85, "F 2p": 12, "Hf 5d": 1, "the rest": 2}, "shares_within_0.3_eV_of_the_conduction_band_bottom_percent": {"F 2p": 2, "Ag 4d": 1, "the rest": 96}, "shares_of_the_highest_filled_state_percent": {"Ag 4d": 82, "F 2p": 16, "the rest": 1}, "shares_of_the_lowest_empty_state_percent": {"Ag 4d": 1, "F 2p": 1, "the rest": 98}}, "structure": {"cell": {"a": 4.124, "b": 6.981, "c": 8.601}, "sites": [["Ag", "2a", 0, 0, 0], ["Hf", "2c", 0.5, 0.5, 0], ["F", "2d", 0.5, 0, 0.5], ["F", "4h", 0, 0.284, 0.5], ["F", "4i", 0, 0, 0.2711]], "relaxed_in": "r²SCAN", "starting_structure": "a calculated one from the Alexandria database"}, "ground_state": {"method": "r²SCAN", "program": "our DFT code", "energy_above_hull_meV_per_atom": 86, "magnetic_order": "none"}, "notes_on_the_results": {"notes": ["The rest of the states lies in shells that aren't named, such as most elements' outer s, or in no orbital, as between the atoms. At the conduction-band bottom it is so large that the named shells are a poor description. Most metals' empty p shells aren't projected on, so their neighbours' counts and shares take in part of that weight."]}, "run_times": {"this_property": ["Our DFT code, r²SCAN single point with density of states (7 atoms, 7×7×7 k-mesh, 16×16×16 k-mesh for the density of states): 22 s on 16 vCPUs (AMD EPYC)."]}}